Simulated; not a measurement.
{"kind": "a ferroelectric domain wall's energy and its barrier to moving", "material": "CuI", "phase": "wurtzite (P6₃mc), whose non-polar parent has flat hexagonal layers. That phase is assumed, and needn't be the stable one, nor switch in practice", "condition": "a bulk crystal strained across its polar axis, by −3% in both directions, with c relaxed, as in a film", "wall": "180° wall on (21-30), an IDB* with a kink every 2½ cells, whose step moves those kinks", "method": "Plane-wave PAW DFT at 0 K, with no applied field and no zero-point energy, in our DFT code, whose builds are named with the runs below. The main method is r²SCAN+rVV10, on whose forces the structures were relaxed. The periodic cell has 108 sites and two walls, and is 36 Å long. Its first two vectors are the single domain's, and its third was free, under that domain's own stress, so that the energies are enthalpies. The two domains were joined at a plane and relaxed, from 3 starts. The learned potential PET-MAD then relaxed 15 shaken or shifted copies of one wall, and DFT tried 2 of the other forms that it found. In these soft halides the lower structures that such a search finds are mostly no single flat wall, as further rows reverse or cations leave their columns, though some are another form of one. So the wall was kept as the plain join relaxed, in every method. The step is a climbing elastic band of 9 images, on which one wall moves by 1.34 Å to its next like place, everywhere at once. PET-MAD relaxed 4 starting paths, and DFT 1 of them, with steps that the potential proposed. All that was done again in r²SCAN and PBEsol, each from its own relaxed crystal. The values in LDA and HSE06 are single points on the main method's structures, stretched to each one's own lattice, which tend to agree better than separate relaxations would. Our DFT code's energies are on a 3×2×1 k-mesh through Γ, where the relaxations had it shifted, at a cutoff of 450 eV (360 in HSE06). Its search for lower electronic states was on for each of those points, which were closed shells, without spin. A real wall moves far more easily, by small nuclei and with the help of heat.", "numerical_checks": "In a few early wurtzites and PbTiO₃, VASP's wall energies and barriers on the same structures lay within 3% of these. In 19 walls a search three times as wide changed no energy by over 0.1%, and lowered no barrier by over 3.4 mJ/m² (7%). In short cells of 17 wurtzites and PbTiO₃ the RPA's wall energies lay 3 to 14% over r²SCAN's, and its barriers within 9%. In AgI, CuI and CuBr its energies were 25 to 290% higher, and its barriers up to 41%. In nine fluorites its energies lay within 3%, but for the Pbca wall's, which were about 10 mJ/m² (35 to 71%) lower, and its barriers were up to 54% higher. In longer cells GaN's values moved by under 1%, and the energy and barrier of PbTiO₃'s 90° wall by 1.5 and 11%.", "series": ["The 180° wall on (21-30), an IDB* with a kink every 2½ cells, whose step moves those kinks, in bulk CuI that is strained across its polar axis, changing the biaxial strain"], "lab_check": "No measured barrier or binding energy was found, nor any directly measured wall energy, so those are unchecked. The main method met five of six marks on walls' structure and gap, which were set beforehand. At GaN's (10-10) wall one domain's Ga layers lie 7.5 pm along c from the other's N layers, against a measured 8 ± 1 (7% less), and the wall expands by 4.7 pm, against 0 ± 4, which is the miss (1.7% of the planes' spacing; Labat et al., doi:10.1021/acsnano.5b03857). That plane is lower than (11-20), as is seen. The gap there is unchanged within 0.4%, where luminescence suggests a fall of 0.55% (arXiv:1607.04036). That met its mark only barely, so small changes of a gap shouldn't be trusted. In GaN with 31% Sc, the steps between facing columns are 2% larger for the metals, and 15% smaller for N, than those imaged in a film that its authors modelled at that share (arXiv:2312.08645).", "doubts": ["Some of these results are doubtful; see the notes after them."], "wall_energy_mJ_per_m2": {"r²SCAN+rVV10": 10.4, "r²SCAN": 19.8, "PBEsol": 12.6, "LDA": 13.8, "HSE06": 68.9}, "lower_structures_that_aren't_counted": "The search, or a dip in a band, lowered the cell by 39 mJ/m² in r²SCAN+rVV10, 28 mJ/m² in r²SCAN and 45 mJ/m² in PBEsol, so the plain join is only metastable there.", "barrier_to_one_step_mJ_per_m2": {"r²SCAN+rVV10": 66.9, "r²SCAN": 59.4, "PBEsol": 71.4, "LDA": 84.6, "HSE06": 40.9}, "frame": "The wall lies in the xy plane, with the domain A above it and B below, and a step moves it upwards, so that B grows. From the non-polar parent, A's cations are shifted against its anions towards +x, and B's towards −x, and at a 90° wall both towards +z as well. A row is a line of atoms along x.", "in_r²SCAN+rVV10": {"single_domain": {"lattice_Å": {"a": 4.084, "c": 7.121}, "tensile_stress_GPa": {"a": -2.7, "c": 0.0}, "change_of_polarisation_as_the_wall_passes_by_Berry_phases_µC_per_cm2": 58.5}, "expansion_across_the_wall_pm": -8, "offset_of_A's_cation_lattice_from_B's_along_x_and_y_pm": [238, -2], "rows_across_the_wall": {"columns": "element, height above the wall (Å), shift along x (Å) from the middle of its three anions in the basal plane and the two along c", "rows": ["Cu -8.5 -1.009", "Cu -7.6 -1.009", "Cu -7.1 -1.008", "Cu -6.2 -1.008", "Cu -5.8 -1.013", "Cu -4.9 -1.013", "Cu -4.5 -1.012", "Cu -3.6 -1.002", "Cu -3.1 -1.001", "Cu -2.2 -0.997", "Cu -1.8 -1.082", "Cu -0.9 -1.070", "Cu -0.4 -1.074", "Cu 0.4 1.074", "Cu 0.9 1.070", "Cu 1.8 1.082", "Cu 2.2 0.997", "Cu 3.1 1.001", "Cu 3.6 1.002", "Cu 4.5 1.012", "Cu 4.9 1.013", "Cu 5.8 1.013", "Cu 6.2 1.008", "Cu 7.1 1.008", "Cu 7.6 1.009", "Cu 8.5 1.008", "Cu 8.9 1.010"]}, "bonds_and_charges": {"about": "An ion's neighbours are the counter-ions within 1.27 times the mean of its three shortest bonds.", "in_a_domain": {"Cu": {"ions_by_number_of_neighbours": {"4": 2}, "shortest_mean_longest_bond_Å": [2.552, 2.562, 2.565], "least_and_most_Bader_charge": [0.36, 0.36]}, "I": {"least_and_most_Bader_charge": [-0.36, -0.36]}}, "within_2.9_Å_of_the_wall": {"Cu": {"ions_by_number_of_neighbours": {"4": 8}, "shortest_mean_longest_bond_Å": [2.554, 2.581, 2.643], "least_and_most_Bader_charge": [0.34, 0.36]}, "I": {"least_and_most_Bader_charge": [-0.35, -0.35]}}, "the_same_at_the_top_of_the_step": {"Cu": {"ions_by_number_of_neighbours": {"3": 1, "4": 8}, "shortest_mean_longest_bond_Å": [2.469, 2.569, 2.651], "least_and_most_Bader_charge": [0.34, 0.36]}, "I": {"least_and_most_Bader_charge": [-0.41, -0.33]}}}, "step": {"wall's_area_in_the_cell_Å2": 77.0, "images'_energies_meV": [0, 62, 249, 324, 116, -89, 117, 324, 248, 61, 0], "share_of_the_step's_dipole_by_formal_charges": [0.0, 0.03, 0.13, 0.23, 0.4, 0.5, 0.61, 0.77, 0.87, 0.97, 1.0], "furthest_move": "Cu, by 2.30 Å", "order": "The cell's 2 moving rows go one after another."}}, "in_r²SCAN": {"lattice_Å": {"a": 4.116, "c": 7.155}, "tensile_stress_GPa": {"a": -2.6, "c": 0.0}, "change_of_polarisation_as_the_wall_passes_by_Berry_phases_µC_per_cm2": 57.2}, "in_PBEsol": {"lattice_Å": {"a": 4.062, "c": 7.064}, "tensile_stress_GPa": {"a": -2.8, "c": 0.0}, "change_of_polarisation_as_the_wall_passes_by_Berry_phases_µC_per_cm2": 58.6}, "band_edges": {"about": "On the k-mesh, with the potentials lined up in the middles of the domains.", "r²SCAN+rVV10": {"gap_of_a_single_domain_eV": 1.719, "gap_of_the_cell_with_walls_eV": 1.663, "shifts_of_its_valence_and_conduction_edges_eV": [-0.03, -0.09]}, "HSE06": {"gap_of_a_single_domain_eV": 2.611, "gap_of_the_cell_with_walls_eV": 2.544, "shifts_of_its_valence_and_conduction_edges_eV": [-0.03, -0.09]}}, "structure_in_r²SCAN+rVV10": {"about": "The atoms within 5.5 Å of the plane where the domains were joined, in Å.", "cell": [[7.121, 0.0, 0.0], [0.0, 10.806, 0.0], [-0.002, 3.818, 35.927]], "atoms": ["Cu -1.138 6.971 -4.868", "I 3.433 6.955 -4.862", "Cu 2.421 9.269 -4.400", "I -0.131 9.281 -4.399", "Cu -1.121 3.139 -3.536", "I 3.449 3.080 -3.540", "Cu 2.444 5.383 -3.088", "I -0.109 5.436 -3.085", "Cu -1.120 10.036 -2.145", "I 3.444 10.032 -2.175", "Cu 2.424 1.548 -1.738", "I -0.134 1.560 -1.768", "Cu -1.120 6.136 -0.818", "I 3.437 6.185 -0.862", "Cu 2.437 8.510 -0.348", "I -0.121 8.475 -0.389", "Cu 1.226 2.296 0.347", "I 3.784 2.332 0.388", "Cu 4.783 4.672 0.810", "I 0.226 4.623 0.855", "Cu 1.239 9.258 1.738", "I 3.797 9.246 1.767", "Cu 4.784 0.770 2.144", "I 0.219 0.774 2.174", "Cu 1.220 5.426 3.080", "I 3.773 5.372 3.078", "Cu 4.784 7.668 3.536", "I 0.214 7.727 3.541", "Cu 1.242 1.536 4.400", "I 3.794 1.524 4.399", "Cu 4.801 3.836 4.858", "I 0.231 3.852 4.853"]}, "notes_on_the_results": {"doubts": ["The values are those of the plain join, though the search found a lower structure in at least one functional.", "In r²SCAN+rVV10: The band passes a form that lies at least 89 meV below both its ends (22% of its height), which the values leave out.", "In r²SCAN: The band passes a form that lies at least 59 meV below both its ends (17% of its height), which the values leave out.", "In PBEsol: The band passes a form that lies at least 103 meV below both its ends (23% of its height), which the values leave out.", "A barrier is its band's top over that join, and the images can step over a well. "]}, "run_times": ["r²SCAN+rVV10 relaxation of the unit cell in our DFT code, with starts or steps proposed by the learned potential PET-MAD, and its Berry phases, 2 runs (4 atoms): 41 to 233 s each on 8 vCPUs (AMD EPYC, Intel Xeon).", "r²SCAN+rVV10 relaxations and elastic bands of a clean wall in our DFT code, with starts or steps proposed by the learned potential PET-MAD, 2 runs (108 atoms): 1,857 to 5,491 s each on 16 vCPUs (AMD EPYC, Intel Xeon).", "r²SCAN+rVV10 single points in our DFT code, with a search for lower electronic states (108 atoms): 1,172 s on 16 vCPUs (Intel Xeon Platinum 8488C).", "LDA relaxation of the unit cell in our DFT code, with starts or steps proposed by the learned potential PET-MAD, and its Berry phases, 2 runs (4 atoms): 45 to 68 s each on 8 vCPUs (AMD EPYC).", "LDA single points in our DFT code, with a search for lower electronic states (108 atoms): 257 s on 16 vCPUs (Intel Xeon Platinum 8488C).", "HSE06 relaxation of the unit cell in our DFT code, with starts or steps proposed by the learned potential PET-MAD, 2 runs (4 atoms): 33 to 43 s each on 8 vCPUs (AMD EPYC).", "HSE06 single points in our DFT code, with a search for lower electronic states (108 atoms): 85 s on one H100.", "r²SCAN relaxation of the unit cell in our DFT code, with starts or steps proposed by the learned potential PET-MAD, and its Berry phases, 2 runs (4 atoms): 56 to 236 s each on 8 vCPUs (AMD EPYC, Intel Xeon).", "r²SCAN relaxations and elastic bands of a clean wall in our DFT code, with starts or steps proposed by the learned potential PET-MAD, 2 runs (108 atoms): 1,337 to 5,977 s each on 16 vCPUs (AMD EPYC, Intel Xeon).", "r²SCAN single points in our DFT code, with a search for lower electronic states (108 atoms): 669 s on 16 vCPUs (Intel Xeon 6975P-C).", "PBEsol relaxation of the unit cell in our DFT code, with starts or steps proposed by the learned potential PET-MAD, and its Berry phases, 2 runs (4 atoms): 56 to 235 s each on 8 vCPUs (AMD EPYC, Intel Xeon).", "PBEsol relaxations and elastic bands of a clean wall in our DFT code, with starts or steps proposed by the learned potential PET-MAD, 2 runs (108 atoms): 1,965 to 5,018 s each on 16 vCPUs (AMD EPYC, Intel Xeon 6975P-C).", "PBEsol single points in our DFT code, with a search for lower electronic states (108 atoms): 104 s on 16 vCPUs (AMD EPYC)."]}